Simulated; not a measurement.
{"formula": "TiRh4Zn3", "space_group": "P4/mmm", "property": "Bader charges", "method": {"name": "r²SCAN, with Bader's analysis of the density", "program": "our DFT code", "known_error": "In our tests on over 100 crystals, our DFT code's and VASP's mean charges of an element differed by 0.01 e in the median, and by about 0.3 e at most, in perchlorates, where our DFT code's match a calculation with all the electrons."}, "notes": ["Sites are numbered by element in the order of the structure's list, and are given only where an element's atoms differ by 0.05 e or more.", "A Bader charge is not an oxidation state: in a salt it's usually smaller, and in an alloy it also counts how the atoms share the space.", "Our own script averages the atoms' charges, and gives any maximum of the density on a bond between two like atoms of a non-metal or metalloid to those atoms.", "Electrons between the atoms, as in an electride, count as an atom's unless the density has a maximum there."], "structure": {"cell": {"a": 4.241, "c": 6.018}, "sites": [["Ti", "1a", 0, 0, 0], ["Rh", "4i", 0, 0.5, 0.2514], ["Zn", "1b", 0, 0, 0.5], ["Zn", "1c", 0.5, 0.5, 0], ["Zn", "1d", 0.5, 0.5, 0.5]], "relaxed_in": "r²SCAN", "starting_structure": "a calculated one from the Open Quantum Materials Database"}, "values": {"mean_charges_e": {"Ti": 1.56, "Rh": -0.69, "Zn": 0.4}, "charges_of_unlike_sites_e": {"Zn1": 0.39, "Zn2": 0.37, "Zn3": 0.43}, "mean_basin_volumes_Å3": {"Ti": 8.8, "Rh": 16.8, "Zn": 10.7}}, "ground_state": {"method": "r²SCAN", "program": "our DFT code", "energy_above_hull_meV_per_atom": 0, "magnetic_order": "none"}, "run_times": {"this_property": ["Our DFT code, r²SCAN single point with Bader charges (8 atoms, 810 k-points): 24 s on 4 vCPUs (AMD EPYC)."]}}